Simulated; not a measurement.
{"formula": "MnCoRh4Ga2", "space_group": "P4/mmm", "property": "optical response and colour of a metal", "method": {"name": "r²SCAN", "program": "dft", "known_error": "In our tests on 21 metals, its reflectance near 633 nm missed the measured one by 4 percentage points in the median, but by 19 to 28 in copper, TiN and AuAl₂, and in an earlier test by 38 in VN."}, "notes": ["The spectrum is that of independent particles, without local fields or spin–orbit coupling. The free electrons' damping isn't calculated, but taken as 0.1 eV. The transitions between bands are smeared by 0.1 eV, and their lifetimes, which would smooth peaks and dips, are left out.", "A reflectance is a flat surface's at normal incidence, and the colour is that of its mirror reflection in daylight. They and ε are means over polarisations. The film is free-standing and has that mean ε, and the sunlight is AM1.5G. The sphere is far smaller than the wavelength, and a value for a range is a mean over photon energy.", "These are the figures of the magnetic order that is given, and can change much with that order. The plasma energy and colour can be far off if the moments are false.", "The lowest plasmon is taken as the first energy at which ε₁ rises through zero with an ε₂ under 2, or under 5 if that zero is sharp. The strongest peak of energy loss can lie far higher. Over 8 eV ε₁ often grazes zero, so the plasmon can be many eV wide, and another zero could have counted. Its energy hasn't been tested against measurement.", "The remaining notes are on the crystal's structure and ground state.", "r²SCAN puts the magnetic metals Cr, Fe and Co too low in energy beside many of their compounds, so one that has been made can seem unstable, most of all where that element is among its competing phases.", "r²SCAN can give a metal moments that are too large, or that the real one lacks, and can choose the wrong order."], "values": {"unscreened_plasma_energy_of_free_electrons_eV": 4.07, "least_unscreened_plasma_energy_over_polarisations_eV": 3.98, "polarisation_of_plasmon_and_onset": "none, as they are those of the mean ε", "lowest_plasmon_eV": 14.63, "interband_onset_eV": null, "reflectance_percent": {"450 nm": 53, "550 nm": 54, "633 nm": 55, "650 nm": 55}, "permittivity_at_633_nm": {"ε1": 3.6, "ε2": 26}, "interband_ε2": {"0.5 eV": 16, "0.75 eV": 17, "1 eV": 25, "1.25 eV": 30, "1.5 eV": 31, "2 eV": 25, "3 eV": 16, "5 eV": 6.6}, "colour_CIELAB": {"L*": 79, "a*": 0, "b*": 1, "C*": 1}, "sunlight_absorbed_by_an_opaque_piece_percent": 45, "daylight_through_a_10_nm_film_percent": 19, "width_of_hyperbolic_range_eV": 0.0, "absorption_of_a_small_sphere_in_water_um2_per_um3": {"400 to 700 nm": 13, "700 to 1350 nm": 3.9}, "mean_interband_ε2_from_800_to_2500_nm": 24}, "structure": {"cell": {"a": 4.241, "c": 5.969}, "sites": [["Mn", "1a", 0, 0, 0], ["Co", "1d", 0.5, 0.5, 0.5], ["Rh", "4i", 0, 0.5, 0.255], ["Ga", "1b", 0, 0, 0.5], ["Ga", "1c", 0.5, 0.5, 0]], "relaxed_in": "r²SCAN", "starting_structure": "a calculated one from the Open Quantum Materials Database"}, "ground_state": {"method": "r²SCAN", "program": "dft", "energy_above_hull_meV_per_atom": 10, "magnetic_order": "ferromagnetic"}, "notes_on_the_results": {"notes": ["The free electrons' plasma energy is 4.07 eV (4.1 across c and 4.0 along c). The mean ε₁ first rises through zero at 0.70 eV, but with an ε₂ of 21 that is too damped to count as a plasmon. The lowest zero that is sharp, or has little loss, is the plasmon at 14.63 eV.", "Up to 8 eV, the mean ε₂ of the transitions between bands has a local peak of 31 at 1.4 eV. It is already over 1 at 0.3 eV, the lowest energy that is looked at, so no onset is given. A clear window, in which it stays under 1 just above the plasmon, is looked for only where the plasmon lies under 5 eV.", "At 633 nm, depending on the polarisation, it reflects 57% across c and 52% along c, a contrast of 6 points by the unrounded values.", "The absorption of a small sphere of it in water has no strong, clear peak between 0.5 and 5 eV, but rises to 76 μm² per μm³ by 5 eV. The sphere's plasmon needs ε₁ near −3.5 and a small ε₂.", "From 2.44 eV to 3.67 eV, ε₁ is negative for one polarisation and positive for another, and that is the widest of several such stretches. But to count as hyperbolic it has to be larger in size than ε₂ in both, and no such range is 0.05 eV wide. Within that stretch it comes nearest at 2.72 eV, where ε is −2.3 + 18i across c and 2.2 + 18i along c."]}, "run_times": {"this_property": ["r²SCAN single point with independent-particle optics (8 atoms, 810 k-points, 405-point k-mesh for the optics, 135 bands, k·p interpolation between the k-points, spin-polarised): 2.4 min on 4 vCPUs (AMD EPYC)."]}}